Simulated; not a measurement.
{"material": "amorphous SiO₂/largely crystalline HfO₂ with an oxide layer of 50% Ce and 50% Te", "family": "dipole layers between amorphous silica and largely crystalline hafnia", "design": {"dopant": "Ce", "codopant": "Te", "share": 50}, "added_cations_1e14_per_cm2": {"Ce": 3.63, "Te": 3.63}, "method": "Learned potentials made this structure. NEP89 quenched the two films, and PET-MAD relaxed them, and then, with every mass set to 25 u, melted the middle of the stack at 5000 K, held it at 3200 K for 4.5 ps, cooled it to 1400 K in 9 ps and then to 100 K, and relaxed it. r²SCAN at 500 eV (PAW, Γ point, dipole correction) then relaxed it for up to 12 steps, towards 0.12 eV/Å. Atoms tagged 0 stayed where the potentials put them, and those tagged 2 moved as one body. The undoped stacks' and crystalline oxides' values were calculated beforehand in the DFT code, with the same PAW files. A threshold shift is the vacuum step of a blank, which is the same stack with a layer of HfO₂, less this stack's.", "check_against_measurements": "This method missed its check: for six elements, differences between mean shifts were 0.32 V off, where 0.25 was allowed and predicting no change gives 0.44. That supports a large change's direction, and not its size. The other quantities are unchecked. No measured shift was compared for Ce. No measured shift was compared for Te.", "limits": "There is no silicon channel, gate metal or fixed charge, and the layer was put at the interface by hand. The potentials have no explicit long-range electrostatics. PET-MAD's energies favour large dipoles more than r²SCAN's do, so it probably exaggerates differences between layers. The slab's free faces can set its gap. The melt's height is fixed by an assumed volume for each oxide, which the added thickness mostly repeats.", "note": "This is one small glass. Its step scatters from glass to glass by 0.6 to 1.2 V, depending on the layer, so only the mean of many is a prediction. A state's shares are as the DFT code divides it among the atoms, and another division would give other shares.", "zero_of_the_shifts": "The blank only adds HfO₂ to HfO₂, which should shift nothing, yet its vacuum step lies 0.26 ± 0.05 V from that of the stack with no layer, for an unknown cause. So the zero of these shifts is unsure by about that much, and those from the blank were mostly more negative than the measured ones.", "threshold_shift_of_all_cells_V": {"mean": -0.607, "standard_error": 0.07, "cells": 121, "mean_from_the_stack_with_no_layer": -0.352}, "r2SCAN": {"vacuum_step_hafnia_less_silica_eV": -1.414, "slab_gap_eV": 1.688, "highest_filled_state_shares": {"Si": 0.0, "O": 0.93, "Hf": 0.07, "Ce": 0.0, "Te": 0.0}, "lowest_empty_state_shares": {"Si": 0.0, "O": 0.03, "Hf": 0.0, "Ce": 0.97, "Te": 0.0}, "threshold_shift_V": 0.173, "largest_force_left_eV_per_angstrom": 0.112, "dopants": {"Ce": {"effective_coordination_number": 4.77, "oxygen_bond_angstrom": 2.222, "share_of_its_oxygens_on_Si": 0.43, "share_of_its_oxygens_on_Hf": 0.43}, "Te": {"effective_coordination_number": 3.22, "oxygen_bond_angstrom": 1.916, "share_of_its_oxygens_on_Si": 0.31, "share_of_its_oxygens_on_Hf": 0.38}}, "Si_O_Si_bridges": 40, "oxygens_on_one_Si": 16, "O_O_bonds": 0}, "structure_from_the_learned_potentials": {"cell_angstrom": [10.5, 10.5, 30.0], "elements": "Si Si O O O O Si Si O Si Si Si O O Si O O O O O Si Si Si O Si Si O O Si Si O Si O O O O O Si Si O O O O O O O O O O O Si O Si O O O Si O O O Si O O O O O O O O Si Si O O O O O Hf Hf Hf O O O Hf O O O O O Hf O Hf O Hf O O O O Hf O O Hf O Hf Hf Hf O O Hf Hf O Hf O O O O O Hf O O O O O Hf Hf Hf O Hf O Hf O O O O O O Hf O O O O O Hf O Hf O O O Ce O O Te O Ce Ce O O Te O Te O Ce Te O O O O O O", "tags": "111011101000100000101010100111110001000011100110010010100101111001100101112111111212122221212121122212221112112222121112212121122211112222221121111111111111111111111111", "positions_angstrom": [[0.774, 3.215, 12.11], [8.222, 0.995, 9.297], [2.036, 5.771, 9.696], [2.651, 1.291, 7.309], [7.613, 7.962, 10.176], [3.596, 6.456, 12.629], [4.351, 7.771, 12.15], [8.625, 1.405, 6.2], [8.616, 6.718, 12.173], [2.862, 2.906, 7.24], [1.826, 6.92, 8.593], [10.411, 3.842, 6.15], [1.769, 9.553, 16.294], [6.499, 3.457, 7.473], [7.624, 4.631, 7.517], [4.256, 3.054, 6.318], [7.015, 5.874, 6.693], [8.949, 10.359, 5.777], [3.435, 4.136, 11.343], [7.37, 8.236, 5.652], [0.174, 0.353, 11.219], [3.783, 0.12, 7.347], [2.518, 4.256, 10.037], [3.461, 9.398, 6.316], [7.41, 7.729, 11.745], [7.291, 8.768, 8.858], [8.755, 1.414, 7.843], [1.024, 9.595, 21.102], [4.145, 0.488, 18.112], [7.34, 3.93, 10.303], [10.126, 0.657, 14.798], [2.131, 9.082, 17.815], [2.096, 7.242, 5.447], [6.136, 8.044, 7.968], [7.091, 1.838, 5.714], [5.141, 6.691, 18.547], [9.135, 4.276, 7.063], [0.604, 6.722, 5.934], [6.324, 7.329, 6.504], [3.176, 3.6, 8.698], [1.208, 3.443, 10.563], [10.265, 9.724, 12.344], [7.66, 2.336, 10.032], [7.843, 4.937, 9.081], [9.776, 2.42, 5.568], [7.458, 9.103, 12.559], [1.579, 8.363, 9.283], [1.421, 3.504, 6.733], [3.222, 7.095, 7.769], [7.99, 4.253, 11.79], [3.409, 7.758, 6.291], [8.639, 8.682, 7.899], [8.935, 5.208, 12.692], [4.869, 7.239, 5.782], [3.655, 8.552, 10.906], [10.0, 7.893, 5.669], [8.78, 8.806, 6.25], [0.092, 1.76, 12.018], [7.026, 10.352, 9.106], [5.803, 4.194, 10.605], [8.931, 4.763, 15.777], [10.406, 4.539, 12.534], [3.016, 0.524, 14.114], [5.224, 0.85, 7.122], [3.758, 9.966, 8.808], [5.886, 7.089, 11.88], [7.982, 4.578, 19.846], [0.204, 5.249, 5.313], [0.657, 6.54, 7.551], [2.677, 9.388, 9.919], [5.748, 2.313, 6.601], [9.496, 0.376, 10.1], [0.967, 2.671, 20.941], [0.005, 4.603, 18.812], [7.837, 2.497, 24.681], [8.186, 3.338, 15.801], [4.537, 5.968, 16.426], [2.648, 4.344, 20.601], [1.69, 7.721, 20.461], [1.601, 2.051, 16.095], [3.625, 2.749, 21.159], [2.587, 6.002, 24.675], [4.92, 7.585, 20.375], [10.278, 2.5, 24.624], [5.42, 7.683, 15.948], [7.839, 5.996, 24.676], [2.58, 9.501, 24.679], [10.232, 7.753, 22.667], [8.983, 7.749, 24.254], [7.784, 7.631, 18.798], [6.396, 9.497, 23.154], [6.199, 2.027, 20.95], [8.984, 0.746, 24.256], [8.094, 1.009, 13.203], [7.509, 4.244, 22.864], [4.56, 8.917, 13.248], [5.858, 4.526, 17.34], [3.73, 0.748, 24.254], [4.982, 0.747, 22.669], [7.512, 0.745, 22.868], [1.14, 3.587, 17.573], [4.983, 7.746, 22.667], [3.73, 7.75, 24.251], [3.733, 4.249, 24.256], [4.34, 1.052, 20.765], [3.456, 8.93, 20.465], [9.037, 2.12, 20.351], [1.147, 6.002, 23.148], [9.733, 4.022, 20.514], [10.101, 7.615, 19.919], [6.397, 5.996, 23.153], [7.51, 7.748, 22.866], [4.982, 4.247, 22.671], [10.234, 0.748, 22.668], [0.963, 9.941, 18.578], [10.279, 6.001, 24.621], [8.232, 8.15, 20.66], [1.861, 3.122, 13.345], [1.044, 5.74, 21.064], [2.26, 7.752, 22.86], [2.262, 0.751, 22.863], [1.866, 7.588, 18.391], [6.396, 2.494, 23.154], [0.252, 0.399, 16.678], [1.144, 9.502, 23.149], [0.185, 1.801, 18.203], [0.175, 0.762, 20.156], [10.274, 9.502, 24.624], [1.147, 2.5, 23.151], [2.585, 2.501, 24.68], [8.634, 5.34, 14.275], [3.017, 7.176, 15.483], [8.893, 10.103, 20.059], [8.392, 5.774, 16.965], [5.021, 9.497, 24.622], [8.984, 4.245, 24.252], [5.027, 2.497, 24.628], [5.029, 6.001, 24.627], [7.832, 9.497, 24.687], [2.261, 4.25, 22.864], [0.3, 7.112, 15.827], [6.985, 5.715, 18.618], [10.233, 4.246, 22.666], [7.399, 1.03, 19.718], [4.409, 1.205, 16.706], [6.68, 6.557, 20.874], [3.443, 6.255, 20.688], [6.306, 2.607, 16.249], [5.437, 0.383, 19.094], [9.349, 9.489, 16.911], [9.049, 9.91, 13.828], [1.674, 10.494, 10.638], [5.013, 4.717, 12.566], [4.23, 9.243, 15.284], [2.496, 4.924, 16.394], [5.753, 2.559, 13.535], [6.169, 0.776, 12.994], [7.279, 1.762, 17.884], [1.556, 5.967, 15.045], [6.055, 0.214, 14.789], [9.799, 7.643, 17.718], [2.918, 2.248, 14.733], [2.684, 3.921, 18.73], [6.501, 9.316, 20.989], [4.978, 4.914, 14.791], [3.047, 1.06, 19.13], [3.743, 9.407, 17.787], [0.039, 4.478, 15.94]]}, "structure_after_r2SCAN": {"cell_angstrom": [10.5, 10.5, 30.0], "elements": "Si Si O O O O Si Si O Si Si Si O O Si O O O O O Si Si Si O Si Si O O Si Si O Si O O O O O Si Si O O O O O O O O O O O Si O Si O O O Si O O O Si O O O O O O O O Si Si O O O O O Hf Hf Hf O O O Hf O O O O O Hf O Hf O Hf O O O O Hf O O Hf O Hf Hf Hf O O Hf Hf O Hf O O O O O Hf O O O O O Hf Hf Hf O Hf O Hf O O O O O O Hf O O O O O Hf O Hf O O O Ce O O Te O Ce Ce O O Te O Te O Ce Te O O O O O O", "tags": "111011101000100000101010100111110001000011100110010010100101111001100101112111111212122221212121122212221112112222121112212121122211112222221121111111111111111111111111", "positions_angstrom": [[0.657, 3.213, 12.024], [8.231, 0.984, 9.293], [2.048, 5.779, 9.7], [2.651, 1.291, 7.309], [7.639, 7.938, 10.149], [3.632, 6.434, 12.62], [4.351, 7.746, 12.084], [8.625, 1.405, 6.2], [8.601, 6.756, 12.19], [2.862, 2.906, 7.24], [1.826, 6.92, 8.593], [10.411, 3.842, 6.15], [1.562, 9.613, 16.106], [6.499, 3.457, 7.473], [7.624, 4.631, 7.517], [4.256, 3.054, 6.318], [7.015, 5.874, 6.693], [8.949, 10.359, 5.777], [3.394, 4.106, 11.356], [7.37, 8.236, 5.652], [0.171, 0.316, 11.16], [3.783, 0.12, 7.347], [2.505, 4.254, 10.032], [3.461, 9.398, 6.316], [7.402, 7.748, 11.713], [7.291, 8.768, 8.858], [8.755, 1.414, 7.843], [0.72, 9.639, 20.922], [3.93, 0.506, 17.914], [7.26, 3.908, 10.251], [10.1, 0.769, 14.603], [1.9, 9.097, 17.612], [2.096, 7.242, 5.447], [6.136, 8.044, 7.968], [7.091, 1.838, 5.714], [4.886, 6.768, 18.358], [9.135, 4.276, 7.063], [0.604, 6.722, 5.934], [6.324, 7.329, 6.504], [3.176, 3.6, 8.698], [1.163, 3.462, 10.505], [10.249, 9.704, 12.294], [7.721, 2.335, 10.053], [7.843, 4.937, 9.081], [9.776, 2.42, 5.568], [7.421, 9.145, 12.482], [1.55, 8.372, 9.248], [1.421, 3.504, 6.733], [3.222, 7.095, 7.769], [7.728, 4.36, 11.79], [3.409, 7.758, 6.291], [8.639, 8.682, 7.899], [8.797, 5.215, 12.661], [4.869, 7.239, 5.782], [3.634, 8.469, 10.825], [10.0, 7.893, 5.669], [8.78, 8.806, 6.25], [0.036, 1.739, 11.911], [7.026, 10.352, 9.106], [5.696, 4.061, 10.447], [8.797, 4.813, 15.76], [10.217, 4.493, 12.411], [2.93, 0.577, 13.947], [5.224, 0.85, 7.122], [3.758, 9.966, 8.808], [5.89, 7.087, 11.825], [7.797, 4.705, 19.722], [0.204, 5.249, 5.313], [0.657, 6.54, 7.551], [2.668, 9.369, 9.889], [5.748, 2.313, 6.601], [9.501, 0.308, 10.04], [0.659, 2.666, 20.794], [-0.118, 4.573, 18.701], [7.48, 2.54, 24.506], [8.091, 3.375, 15.876], [4.393, 6.006, 16.298], [2.413, 4.423, 20.471], [1.413, 7.782, 20.286], [1.531, 2.116, 15.967], [3.269, 2.749, 21.022], [2.23, 6.044, 24.499], [4.635, 7.682, 20.18], [9.921, 2.543, 24.449], [5.307, 7.693, 15.776], [7.482, 6.038, 24.501], [2.223, 9.544, 24.503], [9.875, 7.795, 22.492], [8.626, 7.792, 24.078], [7.521, 7.742, 18.653], [6.039, 9.54, 22.978], [5.866, 2.049, 20.776], [8.627, 0.789, 24.081], [8.025, 1.036, 13.12], [7.152, 4.286, 22.689], [4.535, 8.948, 13.125], [5.691, 4.574, 17.263], [3.373, 0.791, 24.079], [4.625, 0.79, 22.494], [7.154, 0.787, 22.692], [1.042, 3.64, 17.449], [4.626, 7.789, 22.492], [3.373, 7.792, 24.076], [3.376, 4.292, 24.08], [4.008, 1.077, 20.578], [3.195, 9.054, 20.31], [8.735, 2.143, 20.124], [0.79, 6.044, 22.972], [9.503, 4.023, 20.344], [9.842, 7.666, 19.729], [6.04, 6.038, 22.977], [7.153, 7.791, 22.69], [4.625, 4.29, 22.496], [9.877, 0.791, 22.493], [0.719, 9.953, 18.38], [9.922, 6.044, 24.446], [7.986, 8.198, 20.535], [1.68, 3.171, 13.308], [0.771, 5.799, 20.899], [1.903, 7.795, 22.684], [1.905, 0.794, 22.687], [1.642, 7.626, 18.233], [6.039, 2.537, 22.979], [0.119, 0.517, 16.51], [0.787, 9.544, 22.973], [0.023, 1.865, 18.052], [-0.116, 0.805, 19.965], [9.917, 9.544, 24.448], [0.79, 2.543, 22.975], [2.228, 2.544, 24.504], [8.476, 5.316, 14.238], [2.86, 7.262, 15.39], [8.632, 10.109, 19.883], [8.228, 5.859, 16.897], [4.664, 9.54, 24.446], [8.627, 4.288, 24.076], [4.67, 2.54, 24.452], [4.672, 6.044, 24.452], [7.475, 9.54, 24.511], [1.904, 4.293, 22.689], [0.129, 7.209, 15.755], [6.759, 5.808, 18.517], [9.876, 4.289, 22.49], [7.091, 1.004, 19.598], [4.282, 1.184, 16.508], [6.372, 6.617, 20.671], [3.185, 6.345, 20.51], [6.144, 2.676, 16.123], [5.169, 0.353, 18.942], [9.113, 9.699, 16.702], [9.014, 9.971, 13.742], [1.688, 10.481, 10.622], [5.054, 4.696, 12.483], [4.126, 9.294, 15.146], [2.366, 4.998, 16.248], [5.721, 2.559, 13.463], [6.119, 0.785, 12.9], [6.993, 1.731, 17.754], [1.388, 6.078, 14.964], [5.979, 0.205, 14.672], [9.494, 7.847, 17.544], [2.821, 2.288, 14.58], [2.575, 4.003, 18.609], [6.25, 9.385, 20.822], [4.928, 4.857, 14.75], [2.807, 1.142, 18.858], [3.515, 9.425, 17.605], [-0.083, 4.584, 15.88]]}, "run_times": ["melt and quench of 2 cells with the learned potential PET-MAD, 64 runs (168 atoms): 3,313 to 7,117 s each on 4 vCPUs (AMD EPYC).", "r²SCAN relaxation, 127 runs (168 atoms): 425 to 18,325 s each on 16 vCPUs (AMD EPYC, Intel Xeon).", "HSE06 single point, 4 runs (168 atoms): 764 to 3,109 s each on 16 vCPUs (AMD EPYC, Intel Xeon)."]}